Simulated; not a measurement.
{"formula": "Sc6NiCu5", "space_group": "Cmmm", "property": "orbital make-up of the electronic states", "method": {"name": "r²SCAN, with Löwdin's projections of the states", "program": "our DFT code", "known_error": "In our tests on 61 crystals, our DFT code and VASP agreed within 0.05 eV on a centre and 1 point on a share nine times in ten, but another choice of orbitals often changes a share by 10 to 60% of itself, and typically moves a centre by 0.1 eV, or by 0.3 for an early metal's d and 0.7 for a metal's p."}, "notes": ["Our DFT code projects the states on free atoms' orbitals, made orthogonal by Löwdin's method, and our own script averages over energy, so counts and shares are approximate.", "A shell's centre is the mean energy of the middle 80% of its filled states, over all its element's atoms, and its marks are the means around their 10% and 90% points. Its count includes its share of the bonds, so a formally empty shell has one too.", "Energies are from the Fermi level, and states are counted down to −12 eV, or −17 for Sc 3d. A shell may have gaps between its marks, so its centre is a mean and needn't be a level. Weight in a distant band can pull a mark far out, and the centre too.", "Densities of states are of both spins, and are converged to about 5%, except beside narrow peaks and in dips. Those at the Fermi level are averaged over about 0.1 eV, so beside a steep edge they take in its tail.", "The rest of the states lies in shells that aren't named, such as most elements' outer s, or in no orbital, as between the atoms. Most metals' empty p shells aren't projected on, so their neighbours' counts and shares take in part of that weight.", "The d shell of Sc is wide enough to take in part of the neighbours' states, so its weight in the filled states and at the Fermi level can be too high."], "structure": {"cell": {"a": 4.551, "b": 13.652, "c": 6.456}, "sites": [["Sc", "4k", 0, 0, 0.2458], ["Sc", "8n", 0, 0.3353, 0.2479], ["Ni", "2b", 0.5, 0, 0], ["Cu", "2c", 0.5, 0, 0.5], ["Cu", "4i", 0, 0.1665, 0], ["Cu", "4j", 0, 0.1667, 0.5]], "relaxed_in": "r²SCAN", "starting_structure": "a calculated one from the Alexandria database"}, "values": {"filled_shells": {"Sc 3d": {"electrons_per_atom": 2.0, "centre_eV": -1.95, "lower_mark_eV": -4.1, "upper_mark_eV": -0.3}, "Ni 3d": {"electrons_per_atom": 8.9, "centre_eV": -2.03, "lower_mark_eV": -2.7, "upper_mark_eV": -1.3}, "Cu 3d": {"electrons_per_atom": 9.7, "centre_eV": -3.39, "lower_mark_eV": -3.9, "upper_mark_eV": -2.8}}, "states_at_the_fermi_level_per_eV_per_atom": 0.62, "mean_states_per_eV_per_atom_in_ranges_from_the_fermi_level": {"−1.5 to 0 eV": 0.6, "−0.3 to 0 eV": 0.66, "0 to 0.3 eV": 0.65, "0 to 1.5 eV": 0.85}, "shares_at_the_fermi_level_percent": {"Sc 3d": 58, "Cu 3d": 7, "Ni 3d": 5, "the rest": 30}, "states_at_the_fermi_level_per_eV_per_atom_of_its_element": {"Sc 3d": 0.72, "Ni 3d": 0.37, "Cu 3d": 0.11}}, "ground_state": {"method": "r²SCAN", "program": "our DFT code", "energy_above_hull_meV_per_atom": 0, "magnetic_order": "none"}, "notes_on_the_results": {"notes": ["Within 1.5 eV of the Fermi level the density of states, per eV and atom and averaged over about 0.1 eV, is highest (1.86) at +0.80 eV. It stays above half of that from +0.58 to +0.97 eV. Within 1.5 eV of the Fermi level it is lowest (0.13) at +1.15 eV."]}, "run_times": {"this_property": ["Our DFT code, r²SCAN single point with density of states (12 atoms, 384 k-points, 2,250-point k-mesh for the density of states): 55 s on 16 vCPUs (AMD EPYC)."]}}